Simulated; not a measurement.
{"material": "Zn₀.₈₁₂₅Cd₀.₁₈₇₅Se/Ge on Ge(110)", "family": "junctions between semiconductors of different families", "design": {"substrate": "Ge", "face": "110", "first": "Zn0.8125Cd0.1875Se", "second": "Ge"}, "junction": "Zn₀.₈₁₂₅Cd₀.₁₈₇₅Se/Ge on Ge(110)", "substrate": "Ge", "face": "110", "method": "VASP. Each layer is strained to the substrate's lattice and relaxed in r²SCAN+rVV10. Its band edges are HSE06's, plus the shift that spin–orbit coupling gives the valence edge in r²SCAN. A superlattice of the two, relaxed in r²SCAN, lines them up. An alloy's conduction edge is the centre of its lowest unfolded valley. Its valence edge comes from the centre of its cell's three top levels, split again by the standard three-band formula, with its parents' calculated splitting under this strain and the cell's own strength of spin–orbit coupling.", "check_against_measurements": {"summary": "Against 14 measured junctions between families, the barrier for holes missed by 0.38 eV on average and by up to 0.75. Ten have germanium or its tin alloy as one side, six of them from one laboratory, and all ten steps came out too large in size. Only two join a III–V to a II–VI, and both came out about 0.2 eV too small. The other two, with silicon and copper chloride, came out 0.6 eV too small, and silicon-rich layers were left out of these rules after that was seen. Ten were measured on (001), where the offset depends on the interface's make-up, and all were calculated on (110). Barriers for electrons missed by 0.34 on average, their changes were no better than predicting none, and the gaps weren't scored.", "properties": {"barrier for holes": {"bar": "missed, with values 0.38 eV off on average against a bar of 0.34, though its error in a change is 0.17 where predicting no change has 0.49", "least_change_taken_as_resolved": "0.65 eV"}}, "failed": {"barrier for electrons": "an error in a change of 0.34 eV, against a bar of 0.17 and 0.33 for predicting no change"}}, "limits": "The atoms are at rest and the interfaces abrupt. Each layer is taken as coherent and uniform, whether or not it could be grown so. This method's gaps are mostly too small, by up to about 0.3 eV in cubic III–V compounds, 0.5 in cubic II–VI ones and 0.9 in ZnO, so it can close a narrow gap that is really open. Real interfaces between families mix and dope each other, which is left out. Against the centre of the top levels in cells of 256 atoms, in r²SCAN without spin–orbit coupling, an alloy's valence edge was mostly within 0.04 eV, but up to 0.12 too low in alloys of very unlike anions, whose highest, partly localised level lay up to 0.18 above it. The small cell also mixes the valleys, so the conduction edge can lie 0.3 eV above the cell's lowest level, and is then uncertain by about 0.1.", "definition": "A barrier is the step in energy that a carrier meets in passing from the first layer into the second, as the mean of the superlattice's two interfaces. For electrons it is the second layer's conduction edge less the first's, and for holes the first layer's valence edge less the second's.", "barriers_eV": {"HSE06": {"electrons": 0.076, "holes": -1.439}, "HSE06 with spin–orbit coupling": {"electrons": 0.076, "holes": -1.432}}, "alignment_as_calculated": "of type II, with electrons in the first layer and holes in the second, whose edges lie 0.64 eV apart (within the method's error of touching), though its smaller barrier is near enough to zero for the method's error to change the type", "first_layer": {"material": "Zn0.8125Cd0.1875Se", "cell": "one special quasirandom structure of 32 atoms", "unstrained_a_by_Vegards_law_A": 5.735, "mean_strain_in_plane_percent": -1.48, "strain_along_growth_axis_percent": 1.24, "mean_tensile_stress_in_plane_GPa": -1.7, "mean_bond_lengths_A": {"Cd–Se": 2.601, "Zn–Se": 2.442}, "band_gap_eV": {"HSE06": 2.175, "HSE06 with spin–orbit coupling": 2.072}, "HSE06_valleys_above_conduction_edge_eV": {"Γ": [0.0], "L": [1.44, 1.44, 1.23, 1.23], "X": [1.6, 1.58, 1.4], "Δ": [1.71, 1.7, 1.52]}, "splitting_of_top_two_valence_bands_from_its_parents_under_this_strain_eV": 0.092, "small_cells_own_highest_level_above_the_valence_edge_eV": -0.003, "structure_before_relaxing": {"cell_A": [[7.99, 0.0, 0.0], [0.0, 11.3, 0.0], [0.0, 0.0, 8.184]], "symbols": ["Zn", "Se", "Zn", "Se", "Zn", "Se", "Zn", "Se", "Zn", "Se", "Zn", "Se", "Zn", "Se", "Zn", "Se", "Zn", "Se", "Zn", "Se", "Cd", "Se", "Cd", "Se", "Zn", "Se", "Zn", "Se", "Cd", "Se", "Zn", "Se"], "positions_A": [[0.0, 0.0, 1.023], [0.0, 1.412, 3.069], [1.998, 2.825, 3.069], [1.998, 4.238, 1.023], [0.0, 0.0, 5.115], [0.0, 1.412, 7.161], [1.998, 2.825, 7.161], [1.998, 4.238, 5.115], [0.0, 5.65, 1.023], [0.0, 7.062, 3.069], [1.998, 8.475, 3.069], [1.998, 9.888, 1.023], [0.0, 5.65, 5.115], [0.0, 7.062, 7.161], [1.998, 8.475, 7.161], [1.998, 9.888, 5.115], [3.995, 0.0, 1.023], [3.995, 1.412, 3.069], [5.993, 2.825, 3.069], [5.993, 4.238, 1.023], [3.995, 0.0, 5.115], [3.995, 1.412, 7.161], [5.993, 2.825, 7.161], [5.993, 4.238, 5.115], [3.995, 5.65, 1.023], [3.995, 7.062, 3.069], [5.993, 8.475, 3.069], [5.993, 9.888, 1.023], [3.995, 5.65, 5.115], [3.995, 7.062, 7.161], [5.993, 8.475, 7.161], [5.993, 9.888, 5.115]]}, "structure_after_relaxing": {"cell_A": [[7.99, 0.0, 0.0], [0.0, 11.3, 0.0], [0.0, 0.0, 8.211]], "symbols": ["Zn", "Se", "Zn", "Se", "Zn", "Se", "Zn", "Se", "Zn", "Se", "Zn", "Se", "Zn", "Se", "Zn", "Se", "Zn", "Se", "Zn", "Se", "Cd", "Se", "Cd", "Se", "Zn", "Se", "Zn", "Se", "Cd", "Se", "Zn", "Se"], "positions_A": [[0.013, -0.012, 1.045], [0.001, 1.367, 3.067], [1.961, 2.834, 3.044], [1.98, 4.248, 1.027], [0.021, -0.027, 5.104], [0.097, 1.269, 7.183], [1.954, 2.834, 7.223], [1.893, 4.121, 5.135], [0.025, 5.7, 1.045], [0.016, 7.056, 3.07], [1.966, 8.494, 3.048], [1.981, 9.869, 1.038], [0.027, 5.691, 5.108], [0.001, 7.02, 7.19], [1.961, 8.481, 7.221], [1.909, 9.752, 5.128], [3.976, -0.026, 1.049], [3.997, 1.493, 2.961], [6.031, 2.83, 3.036], [5.999, 4.355, 1.14], [3.992, 0.008, 5.104], [3.897, 1.4, 7.3], [6.037, 2.863, 7.224], [6.091, 4.229, 5.014], [3.963, 5.69, 1.051], [3.987, 7.172, 2.974], [6.03, 8.491, 3.042], [6.003, 9.895, 1.026], [3.959, 5.706, 5.125], [3.994, 7.143, 7.301], [6.029, 8.484, 7.22], [6.094, 9.772, 5.131]]}}, "second_layer": {"material": "Ge", "cell": "four atoms", "unstrained_a_by_Vegards_law_A": 5.65, "mean_strain_in_plane_percent": 0.0, "strain_along_growth_axis_percent": -0.0, "mean_tensile_stress_in_plane_GPa": -0.1, "mean_bond_lengths_A": {"Ge–Ge": 2.447}, "band_gap_eV": {"HSE06": 0.812, "HSE06 with spin–orbit coupling": 0.716}, "HSE06_valleys_above_conduction_edge_eV": {"L": [-0.0, -0.0, 0.0, 0.0], "Γ": [0.09], "Δ": [0.24, 0.24, 0.24], "X": [0.44, 0.44, 0.44]}, "r2SCAN_splitting_of_top_two_valence_bands_eV": 0.0, "structure_before_relaxing": {"cell_A": [[3.995, 0.0, 0.0], [0.0, 5.65, 0.0], [0.0, 0.0, 3.995]], "symbols": ["Ge", "Ge", "Ge", "Ge"], "positions_A": [[0.0, 0.0, 0.999], [0.0, 1.412, 2.996], [1.998, 2.825, 2.996], [1.998, 4.238, 0.999]]}, "structure_after_relaxing": {"cell_A": [[3.995, 0.0, 0.0], [0.0, 5.65, 0.0], [0.0, 0.0, 3.995]], "symbols": ["Ge", "Ge", "Ge", "Ge"], "positions_A": [[0.0, 0.0, 0.999], [0.0, 1.412, 2.996], [1.998, 2.825, 2.996], [1.998, 4.238, 0.999]]}}, "superlattice_before_relaxing": {"cell_A": [[7.99, 0.0, 0.0], [0.0, 11.3, 0.0], [0.0, 0.0, 32.403]], "symbols": ["Zn", "Se", "Zn", "Se", "Zn", "Se", "Zn", "Se", "Zn", "Se", "Zn", "Se", "Zn", "Se", "Zn", "Se", "Zn", "Se", "Zn", "Se", "Cd", "Se", "Cd", "Se", "Zn", "Se", "Zn", "Se", "Cd", "Se", "Zn", "Se", "Zn", "Se", "Zn", "Se", "Zn", "Se", "Zn", "Se", "Zn", "Se", "Zn", "Se", "Zn", "Se", "Zn", "Se", "Zn", "Se", "Zn", "Se", "Cd", "Se", "Cd", "Se", "Zn", "Se", "Zn", "Se", "Cd", "Se", "Zn", "Se", "Ge", "Ge", "Ge", "Ge", "Ge", "Ge", "Ge", "Ge", "Ge", "Ge", "Ge", "Ge", "Ge", "Ge", "Ge", "Ge", "Ge", "Ge", "Ge", "Ge", "Ge", "Ge", "Ge", "Ge", "Ge", "Ge", "Ge", "Ge", "Ge", "Ge", "Ge", "Ge", "Ge", "Ge", "Ge", "Ge", "Ge", "Ge", "Ge", "Ge", "Ge", "Ge", "Ge", "Ge", "Ge", "Ge", "Ge", "Ge", "Ge", "Ge", "Ge", "Ge", "Ge", "Ge", "Ge", "Ge", "Ge", "Ge", "Ge", "Ge", "Ge", "Ge", "Ge", "Ge"], "positions_A": [[0.013, 11.288, 1.045], [0.001, 1.367, 3.067], [1.961, 2.834, 3.044], [1.98, 4.248, 1.027], [0.021, 11.273, 5.104], [0.097, 1.269, 7.183], [1.954, 2.834, 7.223], [1.893, 4.121, 5.135], [0.025, 5.7, 1.045], [0.016, 7.056, 3.07], [1.966, 8.494, 3.048], [1.981, 9.869, 1.038], [0.027, 5.691, 5.108], [0.001, 7.02, 7.19], [1.961, 8.481, 7.221], [1.909, 9.752, 5.128], [3.976, 11.274, 1.049], [3.997, 1.493, 2.961], [6.031, 2.83, 3.036], [5.999, 4.355, 1.14], [3.992, 0.008, 5.104], [3.897, 1.4, 7.3], [6.037, 2.863, 7.224], [6.091, 4.229, 5.014], [3.963, 5.69, 1.051], [3.987, 7.172, 2.974], [6.03, 8.491, 3.042], [6.003, 9.895, 1.026], [3.959, 5.706, 5.125], [3.994, 7.143, 7.301], [6.029, 8.484, 7.22], [6.094, 9.772, 5.131], [0.013, 11.288, 9.256], [0.001, 1.367, 11.278], [1.961, 2.834, 11.255], [1.98, 4.248, 9.238], [0.021, 11.273, 13.315], [0.097, 1.269, 15.394], [1.954, 2.834, 15.434], [1.893, 4.121, 13.346], [0.025, 5.7, 9.256], [0.016, 7.056, 11.281], [1.966, 8.494, 11.259], [1.981, 9.869, 9.249], [0.027, 5.691, 13.319], [0.001, 7.02, 15.401], [1.961, 8.481, 15.432], [1.909, 9.752, 13.339], [3.976, 11.274, 9.26], [3.997, 1.493, 11.171], [6.031, 2.83, 11.247], [5.999, 4.355, 9.351], [3.992, 0.008, 13.315], [3.897, 1.4, 15.511], [6.037, 2.863, 15.435], [6.091, 4.229, 13.225], [3.963, 5.69, 9.262], [3.987, 7.172, 11.185], [6.03, 8.491, 11.253], [6.003, 9.895, 9.237], [3.959, 5.706, 13.336], [3.994, 7.143, 15.512], [6.029, 8.484, 15.431], [6.094, 9.772, 13.342], [7.99, 0.0, 17.421], [7.99, 1.412, 19.418], [1.998, 2.825, 19.418], [1.998, 4.238, 17.421], [7.99, 0.0, 21.416], [7.99, 1.412, 23.413], [1.998, 2.825, 23.413], [1.998, 4.238, 21.416], [7.99, 0.0, 25.411], [7.99, 1.412, 27.409], [1.998, 2.825, 27.409], [1.998, 4.238, 25.411], [7.99, 0.0, 29.406], [7.99, 1.412, 31.404], [1.998, 2.825, 31.404], [1.998, 4.238, 29.406], [7.99, 5.65, 17.421], [7.99, 7.062, 19.418], [1.998, 8.475, 19.418], [1.998, 9.888, 17.421], [7.99, 5.65, 21.416], [7.99, 7.062, 23.413], [1.998, 8.475, 23.413], [1.998, 9.888, 21.416], [7.99, 5.65, 25.411], [7.99, 7.062, 27.409], [1.998, 8.475, 27.409], [1.998, 9.888, 25.411], [7.99, 5.65, 29.406], [7.99, 7.062, 31.404], [1.998, 8.475, 31.404], [1.998, 9.888, 29.406], [3.995, 0.0, 17.421], [3.995, 1.412, 19.418], [5.993, 2.825, 19.418], [5.993, 4.238, 17.421], [3.995, 0.0, 21.416], [3.995, 1.412, 23.413], [5.993, 2.825, 23.413], [5.993, 4.238, 21.416], [3.995, 0.0, 25.411], [3.995, 1.412, 27.409], [5.993, 2.825, 27.409], [5.993, 4.238, 25.411], [3.995, 0.0, 29.406], [3.995, 1.412, 31.404], [5.993, 2.825, 31.404], [5.993, 4.238, 29.406], [3.995, 5.65, 17.421], [3.995, 7.062, 19.418], [5.993, 8.475, 19.418], [5.993, 9.888, 17.421], [3.995, 5.65, 21.416], [3.995, 7.062, 23.413], [5.993, 8.475, 23.413], [5.993, 9.888, 21.416], [3.995, 5.65, 25.411], [3.995, 7.062, 27.409], [5.993, 8.475, 27.409], [5.993, 9.888, 25.411], [3.995, 5.65, 29.406], [3.995, 7.062, 31.404], [5.993, 8.475, 31.404], [5.993, 9.888, 29.406]]}, "superlattice_after_relaxing": {"cell_A": [[7.99, 0.0, 0.0], [0.0, 11.3, 0.0], [0.0, 0.0, 32.403]], "symbols": ["Zn", "Se", "Zn", "Se", "Zn", "Se", "Zn", "Se", "Zn", "Se", "Zn", "Se", "Zn", "Se", "Zn", "Se", "Zn", "Se", "Zn", "Se", "Cd", "Se", "Cd", "Se", "Zn", "Se", "Zn", "Se", "Cd", "Se", "Zn", "Se", "Zn", "Se", "Zn", "Se", "Zn", "Se", "Zn", "Se", "Zn", "Se", "Zn", "Se", "Zn", "Se", "Zn", "Se", "Zn", "Se", "Zn", "Se", "Cd", "Se", "Cd", "Se", "Zn", "Se", "Zn", "Se", "Cd", "Se", "Zn", "Se", "Ge", "Ge", "Ge", "Ge", "Ge", "Ge", "Ge", "Ge", "Ge", "Ge", "Ge", "Ge", "Ge", "Ge", "Ge", "Ge", "Ge", "Ge", "Ge", "Ge", "Ge", "Ge", "Ge", "Ge", "Ge", "Ge", "Ge", "Ge", "Ge", "Ge", "Ge", "Ge", "Ge", "Ge", "Ge", "Ge", "Ge", "Ge", "Ge", "Ge", "Ge", "Ge", "Ge", "Ge", "Ge", "Ge", "Ge", "Ge", "Ge", "Ge", "Ge", "Ge", "Ge", "Ge", "Ge", "Ge", "Ge", "Ge", "Ge", "Ge", "Ge", "Ge", "Ge", "Ge"], "positions_A": [[0.008, 11.293, 0.965], [0.011, 1.19, 3.112], [1.965, 2.651, 3.055], [1.998, 4.144, 1.072], [0.03, 11.09, 5.125], [0.103, 1.107, 7.178], [1.963, 2.666, 7.201], [1.9, 3.964, 5.127], [0.015, 5.633, 0.959], [0.021, 6.867, 3.08], [1.971, 8.308, 3.016], [1.999, 9.814, 1.053], [0.033, 5.525, 5.123], [0.004, 6.855, 7.189], [1.966, 8.31, 7.198], [1.918, 9.57, 5.099], [4.004, 11.28, 0.94], [4.004, 1.332, 2.986], [6.047, 2.644, 2.984], [6.012, 4.148, 1.03], [3.999, -0.169, 5.113], [3.907, 1.238, 7.29], [6.044, 2.704, 7.147], [6.094, 4.078, 4.941], [4.002, 5.615, 0.936], [4.002, 6.995, 2.958], [6.043, 8.303, 3.043], [6.009, 9.806, 1.068], [3.962, 5.552, 5.122], [4.0, 6.977, 7.296], [6.033, 8.317, 7.203], [6.101, 9.599, 5.118], [0.018, 11.119, 9.238], [0.005, 1.197, 11.256], [1.964, 2.666, 11.202], [1.985, 4.082, 9.203], [0.023, 11.075, 13.276], [0.086, 1.172, 15.333], [1.93, 2.813, 15.47], [1.896, 3.948, 13.282], [0.025, 5.524, 9.237], [0.018, 6.884, 11.258], [1.97, 8.32, 11.205], [1.988, 9.704, 9.211], [0.023, 5.495, 13.285], [-0.005, 6.919, 15.355], [1.943, 8.463, 15.481], [1.914, 9.573, 13.283], [3.981, 11.107, 9.242], [3.997, 1.317, 11.159], [6.032, 2.652, 11.186], [6.003, 4.175, 9.292], [3.994, -0.171, 13.305], [3.892, 1.318, 15.469], [6.045, 2.85, 15.478], [6.088, 4.046, 13.157], [3.971, 5.515, 9.245], [3.991, 6.991, 11.174], [6.031, 8.316, 11.199], [6.007, 9.732, 9.204], [3.964, 5.526, 13.335], [3.992, 7.056, 15.484], [6.041, 8.468, 15.466], [6.093, 9.596, 13.276], [7.991, 0.025, 17.535], [7.981, 1.611, 19.413], [1.992, 3.014, 19.43], [1.976, 4.304, 17.351], [7.975, 0.179, 21.415], [7.98, 1.583, 23.423], [1.988, 2.994, 23.444], [1.989, 4.401, 21.443], [7.986, 0.167, 25.419], [7.989, 1.575, 27.418], [1.996, 2.989, 27.444], [1.991, 4.407, 25.444], [7.994, 0.182, 29.424], [7.995, 1.476, 31.492], [2.005, 2.864, 31.334], [2.001, 4.425, 29.438], [8.003, 5.734, 17.553], [7.989, 7.277, 19.449], [1.991, 8.675, 19.479], [1.977, 9.917, 17.386], [7.978, 5.81, 21.42], [7.983, 7.23, 23.419], [1.988, 8.647, 23.448], [1.988, 10.078, 21.466], [7.987, 5.822, 25.421], [7.99, 7.227, 27.419], [1.996, 8.64, 27.445], [1.992, 10.055, 25.448], [7.994, 5.836, 29.424], [7.998, 7.127, 31.496], [2.006, 8.516, 31.331], [2.002, 10.073, 29.436], [3.971, 0.012, 17.55], [3.982, 1.589, 19.43], [5.976, 3.011, 19.466], [5.986, 4.395, 17.469], [3.989, 0.179, 21.434], [3.989, 1.588, 23.431], [5.986, 2.997, 23.466], [5.982, 4.396, 21.47], [3.99, 0.166, 25.418], [3.995, 1.578, 27.409], [5.994, 2.99, 27.444], [5.989, 4.411, 25.454], [3.997, 0.184, 29.407], [4.004, 1.466, 31.474], [5.998, 2.866, 31.315], [5.995, 4.426, 29.429], [3.957, 5.725, 17.568], [3.974, 7.259, 19.465], [5.977, 8.665, 19.434], [5.991, 9.947, 17.351], [3.988, 5.812, 21.439], [3.987, 7.235, 23.427], [5.987, 8.645, 23.44], [5.98, 10.059, 21.442], [3.989, 5.82, 25.42], [3.994, 7.231, 27.41], [5.993, 8.64, 27.444], [5.989, 10.055, 25.442], [3.998, 5.837, 29.406], [4.0, 7.114, 31.479], [5.996, 8.515, 31.338], [5.995, 10.072, 29.439]]}, "run_times": ["r²SCAN+rVV10 relaxation of a strained layer in VASP, 2 runs (4 to 32 atoms): 65 to 1,248 s each on 16 vCPUs (AMD EPYC, Intel Xeon).", "r²SCAN and HSE06 levels of a strained layer in VASP, 2 runs (4 to 32 atoms): 246 to 2,107 s each on 16 vCPUs (AMD EPYC, Intel Xeon).", "r²SCAN levels of a strained layer, without and with spin–orbit coupling, in VASP, 2 runs (4 to 32 atoms): 62 to 614 s each on 16 vCPUs (Intel Xeon).", "r²SCAN relaxation of the superlattice in VASP (128 atoms): 2,372 s on 60 vCPUs (Intel Xeon)."]}